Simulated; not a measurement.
{"formula": "SnP2O7", "space_group": "P-1", "property": "surface energy and band edges", "of": {"face": "(1 -1 0)", "termination": "O, with O at 0.28 Å and PO at 1.49 Å beneath it as cut"}, "method": {"name": "r²SCAN on a slab, with HSE06 for the band edges that are marked so", "program": "dft", "known_error": "In our tests on ten faces, ionisation energies were on average 0.4 eV off in HSE06 and 0.8 in r²SCAN, and up to 1.1 and 1.7 too low (MgO), and seven faces' affinities 0.3 and 0.4 eV off on average, and up to 0.9 and 1.2; the surface energy is untested."}, "notes": ["The band edges are the crystal's own, and leave out the face's states in the gap.", "The cut isn't flat, but goes round some atoms.", "The cut breaks 5.8 Sn–O (2.03 Å) bonds per nm², for the two new faces together.", "The slab is bare and stoichiometric. A learned potential (PET-OMat) chose its cut and starting positions, from which r²SCAN relaxed it, with its middle held. A reconstruction may have been missed.", "The values leave out spin–orbit coupling.", "The remaining notes are on the crystal's structure and ground state.", "The gap in r²SCAN is typically 20 to 30% too narrow, by our tests."], "caution": "Some of these results are doubtful; see the notes after them.", "structure": {"cell": {"a": 5.116, "b": 6.764, "c": 8.415, "alpha": 68.66, "beta": 88.81, "gamma": 88.8}, "sites": [["Sn", "2i", 0.2419, 0.2104, 0.2312], ["P", "2i", 0.2474, 0.1161, 0.6636], ["P", "2i", 0.2768, 0.4512, 0.8127], ["O", "2i", 0.0356, 0.9407, 0.2842], ["O", "2i", 0.0958, 0.6414, 0.7396], ["O", "2i", 0.1765, 0.2867, 0.9781], ["O", "2i", 0.2857, 0.344, 0.6733], ["O", "2i", 0.3099, 0.1494, 0.4804], ["O", "2i", 0.4372, 0.9623, 0.7866], ["O", "2i", 0.4439, 0.4843, 0.1746]], "relaxed_in": "r²SCAN", "starting_structure": "a calculated one from the Materials Project", "slab": {"atoms": 100, "thickness_A": 19.7, "surface_cell": {"a": 8.42, "b": 8.57, "gamma": 107.4}}}, "values": {"surface_energy_J_per_m2": 0.83, "ionisation_energy_eV": 9.57, "electron_affinity_eV": 4.49, "ionisation_energy_hse06_eV": 10.46, "electron_affinity_hse06_eV": 4.19, "gap_at_face_eV": 3.24, "filled_surface_states_above_valence_top_eV": 1.26, "empty_surface_states_below_conduction_bottom_eV": 0.57, "tensile_surface_stress_averaged_over_directions_N_per_m": 1.3, "outer_atoms_move_out_from_slab_middle_A": {"O": -0.75}}, "ground_state": {"method": "r²SCAN", "program": "dft", "energy_above_hull_meV_per_atom": 0, "magnetic_order": "none"}, "notes_on_the_results": {"notes": ["Relaxing moves O atoms by up to 1.3 Å, so the values are of a face that has rearranged, and may no longer end as it was cut."]}, "run_times": {"this_property": ["The learned potential PET-OMat, first guess at the structure, which DFT may not use (20 atoms): 10 s on 4 vCPUs (Intel Xeon).", "The learned potential PET-OMat, screening and relaxations of candidate slabs, 3 runs (at most 128 atoms): from 3.1 min (1 face) to 14 min (14 faces) on 16 vCPUs (AMD EPYC), summing to 21 min.", "r²SCAN relaxation in a fixed cell, 6 runs (cell with vacuum): from 24 s (40 atoms, 12 k-points, 6 steps) to 50 s (60 atoms, 4 k-points, 12 steps) on 16 vCPUs (AMD EPYC), summing to 3.4 min.", "r²SCAN single point, 9 runs: from 7 s (20 atoms, 63 k-points) to 39 s (100 atoms, 9 k-points, cell with vacuum) on 16 vCPUs (AMD EPYC), summing to 3.1 min.", "r²SCAN single point, 3 runs: from 12 s (20 atoms, 45 k-points) to 21 s (40 atoms, 6 k-points, cell with vacuum) on 4 vCPUs (AMD EPYC), summing to 47 s.", "r²SCAN single point with band energies, 3 runs (cell with vacuum): from 54 s (80 atoms, 9 k-points, bands at 20 k-points) to 2.2 min (100 atoms, 9 k-points, bands at 20 k-points) on 16 vCPUs (AMD EPYC), summing to 4.1 min.", "r²SCAN single point with band energies, 2 runs (20 atoms, 24 k-points, bands at 1 k-point): 10 s each on 4 vCPUs (AMD EPYC).", "HSE06 single point with band energies (20 atoms, 24 k-points, bands at 2 k-points): 17 s on 16 vCPUs (AMD EPYC).", "HSE06 single point, 3 runs (cell with vacuum): from 36 s (40 atoms, 6 k-points) to 80 s (60 atoms, 4 k-points) on 16 vCPUs (AMD EPYC), summing to 3.0 min.", "Together these used 9.4 vCPU-hours.", "These runs were for 3 cuts of its faces together."]}}